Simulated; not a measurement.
{"formula": "Cs3Cr2H9", "space_group": "P6_3/mmc", "property": "band gap", "method": {"name": "HSE06, without phonons or spin–orbit coupling", "program": "dft", "known_error": "In our tests on 44 magnetic insulators of 3d metals, HSE06 missed the measured gap, mostly an edge of absorption, by 0.7 eV on average, and was usually too wide."}, "notes": ["HSE06's band edges were sought on its k-mesh, at points where the ground state's bands lie at or near their edges, and where its own levels pointed to a narrower gap. So a place that symmetry doesn't fix is usually taken from those bands, and is only rough.", "HSE06 can open a false gap in a magnetic chalcogenide, pnictide or intermetallic compound of V, Cr, Fe, Co or Ni that is really a metal, or make a real gap far too wide: in one of our tests three times the measured one.", "Excitations within a partly filled d shell can absorb light far below this gap.", "Coordinates of k are in the reciprocal axes of the conventional cell.", "The remaining notes are on the crystal's structure and ground state.", "r²SCAN can choose the wrong magnetic order, or give one to a crystal that really has none."], "values": {"band_gap_eV": 4.76, "gap_type": "indirect, but nearly direct", "valence_top_at": "near k = (0.39, 0.21, 0)", "conduction_bottom_at": "M", "least_direct_gap_eV": 4.77, "least_direct_gap_at": "M"}, "structure": {"cell": {"a": 6.375, "c": 15.2}, "sites": [["Cs", "2b", 0, 0, 0.25], ["Cs", "4f", "1/3", "2/3", 0.0795], ["Cr", "4f", "1/3", "2/3", 0.669], ["H", "6h", 0.5457, 0.0914, 0.25], ["H", "12k", 0.207, 0.414, 0.6062]], "relaxed_in": "r²SCAN", "starting_structure": "a calculated one from the Alexandria database"}, "ground_state": {"method": "r²SCAN", "program": "dft", "energy_above_hull_meV_per_atom": 0, "band_gap_eV": 3.31, "magnetic_order": "antiferromagnetic"}, "notes_on_the_results": {"notes": ["At their nearest, the two edges' k-points lie 0.21 Å⁻¹ apart."]}, "run_times": {"this_property": ["HSE06 single point with band energies (28 atoms, 18 k-points, bands at 3 k-points, spin-polarised): 61 s on 16 vCPUs (Intel Xeon)."]}}